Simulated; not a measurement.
{"formula": "Tl2NiPtO6", "space_group": "C2/m", "property": "band gap", "method": {"name": "HSE06, without phonons or spin–orbit coupling", "program": "dft", "known_error": "In our tests on 44 magnetic insulators of 3d metals, HSE06 missed the measured gap, mostly an edge of absorption, by 0.7 eV on average, and was usually too wide."}, "notes": ["Whether the gap is direct is judged in the zone of the magnetic cell, which is twice as large as the crystal's primitive cell and folds its bands.", "Spin–orbit coupling, which is left out, may narrow or close this gap.", "In our tests on 202 insulators with thallium, it took 0.15 eV off the gap in the median, and up to 1.0.", "HSE06 can hold up moments and open a false gap in a compound that is really a metal, as many with one d electron or a mixed valence are.", "HSE06 with spin–orbit coupling isn't set up here for magnets.", "The remaining notes are on the crystal's structure and ground state.", "r²SCAN+U can choose the wrong magnetic order, or give one to a crystal that really has none."], "caution": "The crystal's structure or ground state is in some doubt; see the notes after the results.", "structure": {"cell": {"a": 9.549, "b": 5.468, "c": 5.386, "beta": 122.9}, "sites": [["Tl", "4i", 0.2537, 0, 0.7771], ["Ni", "2a", 0, 0, 0], ["Pt", "2d", 0, 0.5, 0.5], ["O", "4i", 0.2592, 0, 0.3858], ["O", "8j", 0.0733, 0.2527, 0.8197]], "relaxed_in": "r²SCAN+U (U = 2.4 eV on Ni)", "starting_structure": "a calculated one from the Alexandria database"}, "values": {"band_gap_eV": 0.86, "gap_type": "indirect", "least_direct_gap_eV": 1.43, "band_gap_with_spin_orbit_eV": null, "sizes_of_the_largest_moments_within_atomic_spheres_μB": {"Ni": 1.7}}, "ground_state": {"method": "r²SCAN+U", "program": "dft", "energy_above_hull_meV_per_atom": 88, "band_gap_eV": 0.0, "band_gap_with_spin_orbit_eV": 0.0, "magnetic_order": "antiferromagnetic"}, "notes_on_the_results": {"notes": ["The structure was relaxed as a metal's, since r²SCAN+U leaves it no gap.", "The remaining notes are on the crystal's structure and ground state.", "The crystal comes out as a metal with its U, which suits insulators: a U favours moments, and an order of charges or orbitals that would open a gap can be missed."]}, "run_times": {"this_property": ["HSE06 single point with band energies, 3 runs (20 atoms, 64 k-points, spin-polarised): from 70 s to 2.0 min (both of those: bands at 2 k-points) on 16 vCPUs, summing to 4.5 min.", "PBEsol+U single point, 2 runs (20 atoms, 15 k-points, spin-polarised): 6 to 7 s each on 4 vCPUs (AMD EPYC).", "PBEsol+U search for the lowest filling of the orbitals (20 atoms, 15 k-points, spin-polarised, light settings): 17 s on 4 vCPUs (AMD EPYC).", "Together these used 74 vCPU-minutes."]}}